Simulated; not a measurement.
{"series": "Responses to fields and strains: AlN with n Ca on cation sites and n Si on cation sites, in a cell of 48 formula units, as a film at -1% strain", "what_changes": "the number n", "about": "These values are gathered from the members' own records, and the series may have further members that aren't given here. A pair of members is compared in the methods that have both. The methods disagree on it if two put it in opposite orders, each by more than any stated margin, and it's otherwise too close to tell if one is within that margin. Signs are counted likewise. A percentage is null where the mean size is within the margin. Agreement between methods doesn't show that they're right.", "quantities": [{"quantity": "the wurtzite phase's static permittivity along c", "methods_and_checks": ["DFT, for one domain at 0 K, from structures that the learned potential PET-MAD proposed. Each functional has its own relaxations. Against measurements, the static permittivity of stress-free cells in r²SCAN+rVV10 had errors of −35 to +15% (9 values) in AlN and its alloys."], "members": [{"member": "n = 0 (Al48N48)", "r²SCAN+rVV10": 8.97, "r²SCAN": 9.0, "PBEsol": 9.59, "LDA": 9.34}, {"member": "n = 4 (Al40Ca4Si4N48)", "r²SCAN+rVV10": 9.79, "r²SCAN": 9.81, "PBEsol": 10.47, "LDA": 10.24}, {"member": "n = 8 (Al32Ca8Si8N48)", "r²SCAN+rVV10": 10.95, "r²SCAN": 11.58, "PBEsol": 11.49, "LDA": 11.03}], "agreement": {"margin": 0.05, "all methods": {"on_each_member's_sign": {"agree": 3, "disagree": 0}, "on_each_pair's_order": {"agree": 3, "disagree": 0}}, "r²SCAN against r²SCAN+rVV10": {"on_each_member's_sign": {"agree": 3, "disagree": 0}, "on_each_pair's_order": {"agree": 3, "disagree": 0}, "mean_difference": 0.227, "mean_absolute_difference_as_percent_of_the_mean_size": 2.3, "mean_absolute_difference_in_changes_between_members_as_percent_of_their_mean_size": 30.8}, "PBEsol against r²SCAN+rVV10": {"on_each_member's_sign": {"agree": 3, "disagree": 0}, "on_each_pair's_order": {"agree": 3, "disagree": 0}, "mean_difference": 0.613, "mean_absolute_difference_as_percent_of_the_mean_size": 6.2, "mean_absolute_difference_in_changes_between_members_as_percent_of_their_mean_size": 7.1}, "LDA against r²SCAN+rVV10": {"on_each_member's_sign": {"agree": 3, "disagree": 0}, "on_each_pair's_order": {"agree": 3, "disagree": 0}, "mean_difference": 0.3, "mean_absolute_difference_as_percent_of_the_mean_size": 3.0, "mean_absolute_difference_in_changes_between_members_as_percent_of_their_mean_size": 18.7}}}, {"quantity": "the wurtzite phase's e33, in C/m²", "methods_and_checks": ["DFT, for one domain at 0 K, from structures that the learned potential PET-MAD proposed. Each functional has its own relaxations. Against measurements, the constants e of stress-free cells in r²SCAN+rVV10 had errors of −13 to +24% (14 values) in AlN and its alloys."], "members": [{"member": "n = 0 (Al48N48)", "r²SCAN+rVV10": 1.34, "r²SCAN": 1.29, "PBEsol": 1.4, "LDA": 1.46}, {"member": "n = 4 (Al40Ca4Si4N48)", "r²SCAN+rVV10": 1.32, "r²SCAN": 1.27, "PBEsol": 1.39, "LDA": 1.47}, {"member": "n = 8 (Al32Ca8Si8N48)", "r²SCAN+rVV10": 0.83, "r²SCAN": 0.56, "PBEsol": 0.99, "LDA": 1.14}], "agreement": {"margin": 0.015, "all methods": {"on_each_member's_sign": {"agree": 3, "disagree": 0}, "on_each_pair's_order": {"agree": 2, "disagree": 0, "too_close_to_tell": 1}}, "r²SCAN against r²SCAN+rVV10": {"on_each_member's_sign": {"agree": 3, "disagree": 0}, "on_each_pair's_order": {"agree": 3, "disagree": 0}, "mean_difference": -0.123, "mean_absolute_difference_as_percent_of_the_mean_size": 10.6, "mean_absolute_difference_in_changes_between_members_as_percent_of_their_mean_size": 43.1}, "PBEsol against r²SCAN+rVV10": {"on_each_member's_sign": {"agree": 3, "disagree": 0}, "on_each_pair's_order": {"agree": 2, "disagree": 0, "too_close_to_tell": 1}, "mean_difference": 0.0967, "mean_absolute_difference_as_percent_of_the_mean_size": 8.3, "mean_absolute_difference_in_changes_between_members_as_percent_of_their_mean_size": 19.6}, "LDA against r²SCAN+rVV10": {"on_each_member's_sign": {"agree": 3, "disagree": 0}, "on_each_pair's_order": {"agree": 2, "disagree": 0, "too_close_to_tell": 1}, "mean_difference": 0.193, "mean_absolute_difference_as_percent_of_the_mean_size": 16.6, "mean_absolute_difference_in_changes_between_members_as_percent_of_their_mean_size": 37.3}}}, {"quantity": "the wurtzite phase's d33 with its plane clamped, in pm/V", "methods_and_checks": ["DFT, for one domain at 0 K, from structures that the learned potential PET-MAD proposed. Each functional has its own relaxations. Against measurements, the constants d of stress-free cells in r²SCAN+rVV10 had errors of −22 to +28% (9 values) in AlN and its alloys."], "members": [{"member": "n = 0 (Al48N48)", "r²SCAN+rVV10": 3.23, "r²SCAN": 3.13, "PBEsol": 3.67, "LDA": 3.65}, {"member": "n = 4 (Al40Ca4Si4N48)", "r²SCAN+rVV10": 3.71, "r²SCAN": 3.56, "PBEsol": 4.2, "LDA": 4.22}, {"member": "n = 8 (Al32Ca8Si8N48)", "r²SCAN+rVV10": 2.67, "r²SCAN": 1.85, "PBEsol": 3.39, "LDA": 3.68}], "agreement": {"margin": 0.05, "all methods": {"on_each_member's_sign": {"agree": 3, "disagree": 0}, "on_each_pair's_order": {"agree": 2, "disagree": 0, "too_close_to_tell": 1}}, "r²SCAN against r²SCAN+rVV10": {"on_each_member's_sign": {"agree": 3, "disagree": 0}, "on_each_pair's_order": {"agree": 3, "disagree": 0}, "mean_difference": -0.357, "mean_absolute_difference_as_percent_of_the_mean_size": 11.1, "mean_absolute_difference_in_changes_between_members_as_percent_of_their_mean_size": 69.2}, "PBEsol against r²SCAN+rVV10": {"on_each_member's_sign": {"agree": 3, "disagree": 0}, "on_each_pair's_order": {"agree": 3, "disagree": 0}, "mean_difference": 0.55, "mean_absolute_difference_as_percent_of_the_mean_size": 17.2, "mean_absolute_difference_in_changes_between_members_as_percent_of_their_mean_size": 26.9}, "LDA against r²SCAN+rVV10": {"on_each_member's_sign": {"agree": 3, "disagree": 0}, "on_each_pair's_order": {"agree": 2, "disagree": 0, "too_close_to_tell": 1}, "mean_difference": 0.647, "mean_absolute_difference_as_percent_of_the_mean_size": 20.2, "mean_absolute_difference_in_changes_between_members_as_percent_of_their_mean_size": 56.7}}}, {"quantity": "the wurtzite phase's thickness coupling kt², in %", "methods_and_checks": ["DFT, for one domain at 0 K, from structures that the learned potential PET-MAD proposed. Each functional has its own relaxations. Against measurements, the coupling of stress-free cells in r²SCAN+rVV10 had errors of −4 to +94% (7 values) in AlN and its alloys."], "members": [{"member": "n = 0 (Al48N48)", "r²SCAN+rVV10": 5.2, "r²SCAN": 4.8, "PBEsol": 5.7, "LDA": 6.1}, {"member": "n = 4 (Al40Ca4Si4N48)", "r²SCAN+rVV10": 5.4, "r²SCAN": 4.9, "PBEsol": 5.9, "LDA": 6.4}, {"member": "n = 8 (Al32Ca8Si8N48)", "r²SCAN+rVV10": 2.2, "r²SCAN": 1.0, "PBEsol": 3.2, "LDA": 4.1}], "agreement": {"margin": 0.15, "all methods": {"on_each_member's_sign": {"agree": 3, "disagree": 0}, "on_each_pair's_order": {"agree": 2, "disagree": 0, "too_close_to_tell": 1}}, "r²SCAN against r²SCAN+rVV10": {"on_each_member's_sign": {"agree": 3, "disagree": 0}, "on_each_pair's_order": {"agree": 2, "disagree": 0, "too_close_to_tell": 1}, "mean_difference": -0.7, "mean_absolute_difference_as_percent_of_the_mean_size": 16.4, "mean_absolute_difference_in_changes_between_members_as_percent_of_their_mean_size": 25.0}, "PBEsol against r²SCAN+rVV10": {"on_each_member's_sign": {"agree": 3, "disagree": 0}, "on_each_pair's_order": {"agree": 3, "disagree": 0}, "mean_difference": 0.667, "mean_absolute_difference_as_percent_of_the_mean_size": 15.6, "mean_absolute_difference_in_changes_between_members_as_percent_of_their_mean_size": 15.6}, "LDA against r²SCAN+rVV10": {"on_each_member's_sign": {"agree": 3, "disagree": 0}, "on_each_pair's_order": {"agree": 3, "disagree": 0}, "mean_difference": 1.27, "mean_absolute_difference_as_percent_of_the_mean_size": 29.7, "mean_absolute_difference_in_changes_between_members_as_percent_of_their_mean_size": 31.2}}}, {"quantity": "the wurtzite phase's C33, in GPa", "methods_and_checks": ["DFT, for one domain at 0 K, from structures that the learned potential PET-MAD proposed. Each functional has its own relaxations. Against measurements, the stiffness of stress-free cells in r²SCAN+rVV10 had errors of −16 to +14% (19 values) in AlN and its alloys."], "members": [{"member": "n = 0 (Al48N48)", "r²SCAN+rVV10": 414.0, "r²SCAN": 413.0, "PBEsol": 383.0, "LDA": 401.0}, {"member": "n = 4 (Al40Ca4Si4N48)", "r²SCAN+rVV10": 357.0, "r²SCAN": 356.0, "PBEsol": 331.0, "LDA": 347.0}, {"member": "n = 8 (Al32Ca8Si8N48)", "r²SCAN+rVV10": 312.0, "r²SCAN": 301.0, "PBEsol": 293.0, "LDA": 310.0}], "agreement": {"margin": 1.5, "all methods": {"on_each_member's_sign": {"agree": 3, "disagree": 0}, "on_each_pair's_order": {"agree": 3, "disagree": 0}}, "r²SCAN against r²SCAN+rVV10": {"on_each_member's_sign": {"agree": 3, "disagree": 0}, "on_each_pair's_order": {"agree": 3, "disagree": 0}, "mean_difference": -4.33, "mean_absolute_difference_as_percent_of_the_mean_size": 1.2, "mean_absolute_difference_in_changes_between_members_as_percent_of_their_mean_size": 9.8}, "PBEsol against r²SCAN+rVV10": {"on_each_member's_sign": {"agree": 3, "disagree": 0}, "on_each_pair's_order": {"agree": 3, "disagree": 0}, "mean_difference": -25.3, "mean_absolute_difference_as_percent_of_the_mean_size": 7.0, "mean_absolute_difference_in_changes_between_members_as_percent_of_their_mean_size": 11.8}, "LDA against r²SCAN+rVV10": {"on_each_member's_sign": {"agree": 3, "disagree": 0}, "on_each_pair's_order": {"agree": 3, "disagree": 0}, "mean_difference": -8.33, "mean_absolute_difference_as_percent_of_the_mean_size": 2.3, "mean_absolute_difference_in_changes_between_members_as_percent_of_their_mean_size": 10.8}}}]}